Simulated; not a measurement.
{"subject": "A step of wet etching: the B–O bond of B(OH)F–OSi(OH)₃, attacked in water by two HF, with 3 further water molecules", "context": "The cluster is a free molecule that stands for one site of borosilicate glass, with no lattice to hold it. The etchant is met in concentrated HF. Clusters and etchants are crossed systematically, so this needn't be a workable etch, and one step's rate isn't a film's etch rate.", "cluster_smiles": "O[Si](O)(O)[O:2][B:1](O)F", "etchant_smiles": "[FH:3].F", "numbered_atoms": "1 is the centre, 2 leaves it, and 3 or an atom like it attacks. Protons on N, O, S and halogens are free to move, so the names are of the starting forms.", "total_charge": 0, "method": {"search": "A learned potential (OrbMol-v2), with a correction for the solvent that we fitted to DFT, searched at random for the complexes, intermediates and saddles, with protons passing directly or by way of the other molecules. It kept only paths on which the named etchant breaks the named bond, though a water may bind the centre too, and which leave the cluster's other bonds whole. So an attack by another of the molecules, on another bond or on a capping group may be faster. Most of that search ran on a quicker network that we taught to copy the potential, which then refined the lowest. All structures are closed shells, so no path by way of radicals, or of the solid's own electrons and holes, was searched.", "structures_and_vibrations": "B3LYP-D4 in PySCF, in a C-PCM continuum of water with SMD's radii (but at least 2 Å for metals), then converged the lowest candidates, followed each saddle downhill to both its ends by relaxations in short steps, and gave the vibrations, by differences of its forces. Its basis is def2-SVP on H to F, and def2-TZVP on heavier atoms without the main groups' f functions, with diffuse functions on N, chalcogens and halogens. Every structure, vibration and energy here is from DFT or beyond. ", "energies": "Final energies are single points by PySCF, in the def2-TZVPD basis with density fitting, in SMD's continuum of water at 25 °C, with SMD18's radii for Br and I and at least 2 Å for each metal. Elements past Kr have def2's scalar-relativistic core potentials, and there is no other relativity, no spin–orbit coupling and no counterpoise correction. The second continuum is C-PCM, with 1.2 times the van der Waals radii (1.32 Å for H, and at least 2.4 Å for metals) and no surface tensions. The values in a vacuum are on the same structures. There most ions with two or more negative charges don't bind their last electrons, which only the basis holds in. CCSD(T) is a composite estimate of its basis limit in a vacuum, with ωB97M-V's solvation energy added: Hartree–Fock in quadruple zeta, MP2's correlation extrapolated from triple and quadruple zeta (both by PySCF), and Psi4's DLPNO-CCSD(T) less its local MP2 in triple zeta, with its normal cut-offs, but for a tight one on pairs and looser ones on triples. The bases are jun-cc-pV(n+d)Z for H, B to F and Al to Cl, cc-pwCVnZ for the d block, and aug-cc-pwCVnZ less its highest diffuse shell for the heavier p block, with core potentials from Cu on. The d block's outer cores and the heavier p block's d shells are correlated, and other cores are frozen. On 14 small reactions of ours, the local approximation was 0.014 eV (0.6% of their mean size) from canonical CCSD(T) on average, and at most 0.04 eV (3%), and bound every complex a little too weakly.", "charges_and_bond_orders": "Charges, Wiberg's bond orders (both in intrinsic atomic orbitals) and frontier levels are ωB97M-V's in SMD. Atoms are numbered by their lines in that point's own structure, and angles are in degrees.", "free_energies": "A free energy adds to each method's energy the zero-point and thermal terms of a rigid rotor and harmonic oscillator, with Grimme's free-rotor entropy for soft modes, at 1 mol/L. Each state is the lowest arrangement that was found for it, with no symmetry number or entropy of conformers, so values are for one bond. Changes of conformer and of hydrogen bonds, the moves of protons away from an intermediate's centre or within the reactants' and products' complexes, and a metal's uptake of water are all taken to be fast.", "barriers_and_rates": "The barrier is the largest rise in free energy along the path, from the separate reactants, their complex, or any intermediate that is reached before that rise's top. B3LYP-D4, with estimated thermal terms, judges which minima off the path are so reached. But where such a minimum seemed deep enough to raise the barrier, and its way in lay within about 30 kJ/mol of that top, ωB97M-V at 25 °C settles it for all methods. Every method's barrier is along the path that is lowest by ωB97M-V, which needn't be its own lowest. Rates are Eyring's, with no tunnelling or recrossing. The continuum is that of pure water at 25 °C at every temperature, which is a rough stand-in for a hot or concentrated bath, and its own entropy is counted in the energy. Bringing molecules together costs a gas's entropy here, so a barrier from the separate reactants probably grows too fast with temperature, by roughly 15 kJ/mol in 100 K, and these rates give no reliable activation energy."}, "known_errors": "These calculations missed their check against measurements, in every method. On 31 measured rates of molecules in water, ωB97M-V's barriers are 13 kJ/mol (17%) off on average, which is over a hundredfold in rate. It orders 49 of 53 clearly different pairs of molecules' rates rightly, but its differences are about as far off as the measured ones are large. Against 19 etch rates of Si, Ge and their compounds, each taken as one site's barrier, it's 27 kJ/mol (30%) off, and orders only 16 of 21 clear pairs rightly, so it doesn't predict selectivities. Its 22 activation energies are 30 kJ/mol (51%) too low on average. No molecule tested an oxidation, fluoride's attack on Si, or any bond of Si or Ge but Si–O, and nothing tested HfO₂, ZrO₂, a low-k film or any III–V compound but AlN. For four reactions of fluoroborates, ωB97M-V's barriers are 16 kJ/mol (17%) off on average. In our own tests, three new searches in place of the one, with an earlier and less thorough way of following them up, moved 102 barriers by 4 kJ/mol (6%) on average, 13 of them by over 10, and by at most 26. Converging and vibrating the structures again in a triple-zeta basis on every atom moved 21 smaller cases' barriers by 1.2 kJ/mol (1.4%) on average, and by at most 4. The forces leave out the grid's response. Adding it, on a finer grid, moved 34 structures' free energies by 0.3 kJ/mol on average (0.4% of a typical barrier), and by at most 3.", "separate_reactants": {"about": "The zero of every level is the cluster alone at 1 mol/L, and the etchant together with its waters at 1 mol/L, each in the continuum. That leaves out the coming together of HF and HF from a dilute bath, whose free energy is +4 kJ/mol by ωB97M-V at 1 mol/L, from three waters round each.", "cluster": {"centre": "B2", "centre's_charge": 1.08, "centre's_neighbours": [{"atoms": "B2–O4", "group": "O(Si), which leaves", "length_ang": 1.362, "bond_order": 0.97, "charge": -0.88, "hydrogen_bonds_accepted": 0}, {"atoms": "B2–O1", "group": "OH", "length_ang": 1.352, "bond_order": 1.04, "charge": -0.75, "hydrogen_bonds_accepted": 0, "angle_from_the_leaving_atom": 126}, {"atoms": "B2–F3", "group": "F", "length_ang": 1.349, "bond_order": 0.84, "charge": -0.45, "hydrogen_bonds_accepted": 0, "angle_from_the_leaving_atom": 117}], "highest_filled_eV": -11.726, "lowest_empty_eV": 0.464}, "etchant_with_its_waters": {"molecules": "2 HF + 3 H₂O", "highest_filled_eV": -11.835}}, "mechanism": "associative: the centre takes a new group, and the bond breaks afterwards", "lowest_path_found": [{"point": "the reactants' complex", "molecules": "BSiH₄O₅F + 2 HF + 3 H₂O", "free_energy_at_25_C_kJ_per_mol": {"ωB97M-V": 19.4, "PBE0-D3(BJ)": 16.3, "r²SCAN-D4": 10.0, "LC-ωPBE-D3(BJ)": 21.4, "ωB97M-V in C-PCM": 24.6}, "energy_without_thermal_terms_by_ωB97M-V_kJ_per_mol": -42.3, "centre": "B6", "centre's_charge": 1.06, "centre's_neighbours": [{"atoms": "B6–O5", "group": "O(Si), which leaves", "length_ang": 1.355, "bond_order": 0.97, "charge": -0.88, "hydrogen_bonds_accepted": 0}, {"atoms": "B6–O7", "group": "OH", "length_ang": 1.349, "bond_order": 1.06, "charge": -0.75, "hydrogen_bonds_accepted": 0, "angle_from_the_leaving_atom": 124}, {"atoms": "B6–F8", "group": "F", "length_ang": 1.354, "bond_order": 0.83, "charge": -0.45, "hydrogen_bonds_accepted": 0, "angle_from_the_leaving_atom": 119}]}, {"point": "saddle 1", "what": "Between the two ends of its descents, B6–F9 forms and H19 moves from F10 to O7.", "unstable_mode_per_cm": "171i", "that_mode_mostly_changes": ["B6–F9"], "free_energy_at_25_C_kJ_per_mol": {"ωB97M-V": 38.8, "PBE0-D3(BJ)": 41.1, "r²SCAN-D4": 30.6, "LC-ωPBE-D3(BJ)": 45.2, "ωB97M-V in C-PCM": 49.2}, "energy_without_thermal_terms_by_ωB97M-V_kJ_per_mol": -28.2, "centre": "B6", "centre's_charge": 1.03, "centre's_neighbours": [{"atoms": "B6–O5", "group": "O(Si), which leaves", "length_ang": 1.365, "bond_order": 0.97, "charge": -0.87, "hydrogen_bonds_accepted": 0}, {"atoms": "B6–O7", "group": "OH", "length_ang": 1.384, "bond_order": 0.91, "charge": -0.69, "hydrogen_bonds_accepted": 1, "angle_from_the_leaving_atom": 120}, {"atoms": "B6–F8", "group": "F", "length_ang": 1.354, "bond_order": 0.83, "charge": -0.45, "hydrogen_bonds_accepted": 0, "angle_from_the_leaving_atom": 118}, {"atoms": "B6–F9", "group": "F", "length_ang": 2.144, "bond_order": 0.19, "charge": -0.6, "hydrogen_bonds_accepted": 2, "angle_from_the_leaving_atom": 97}], "other_changing_bonds": [{"atoms": "O7–H19", "length_ang": 1.405, "bond_order": 0.24}, {"atoms": "F10–H19", "length_ang": 1.015, "bond_order": 0.56}]}, {"point": "intermediate 1", "what": "an adduct", "molecules": "BSiH₅O₅F₂ + F⁻ + H₃O⁺ + 2 H₂O", "free_energy_at_25_C_kJ_per_mol": {"ωB97M-V": -9.7, "PBE0-D3(BJ)": -11.4, "r²SCAN-D4": -18.5, "LC-ωPBE-D3(BJ)": -10.0, "ωB97M-V in C-PCM": 0.5}, "energy_without_thermal_terms_by_ωB97M-V_kJ_per_mol": -85.8, "centre": "B6", "centre's_charge": 1.04, "centre's_neighbours": [{"atoms": "B6–O5", "group": "O(Si), which leaves", "length_ang": 1.428, "bond_order": 0.81, "charge": -0.92, "hydrogen_bonds_accepted": 0}, {"atoms": "B6–O7", "group": "OH₂", "length_ang": 1.533, "bond_order": 0.61, "charge": -0.64, "hydrogen_bonds_accepted": 0, "angle_from_the_leaving_atom": 111}, {"atoms": "B6–F8", "group": "F", "length_ang": 1.407, "bond_order": 0.73, "charge": -0.51, "hydrogen_bonds_accepted": 0, "angle_from_the_leaving_atom": 113}, {"atoms": "B6–F9", "group": "F", "length_ang": 1.404, "bond_order": 0.73, "charge": -0.51, "hydrogen_bonds_accepted": 0, "angle_from_the_leaving_atom": 111}]}, {"point": "held point 1", "what": "No lower saddle was found for this part, in which B6–O5 breaks, H16 moves from O11 to F10, H21 moves from O7 to O11 and H25 moves from F10 to O5. In its place this is the structure relaxed with O5–B6 held apart, from which DFT falls to the bonded side when it's let go.", "force_left_on_that_bond_eV_per_ang": 0.1, "free_energy_at_25_C_kJ_per_mol": {"ωB97M-V": 31.3, "PBE0-D3(BJ)": 31.7, "r²SCAN-D4": 26.7, "LC-ωPBE-D3(BJ)": 37.5, "ωB97M-V in C-PCM": 35.8}, "energy_without_thermal_terms_by_ωB97M-V_kJ_per_mol": -25.4, "centre": "B6", "centre's_charge": 1.15, "centre's_neighbours": [{"atoms": "B6–O5", "group": "OH(Si), which leaves", "length_ang": 3.097, "bond_order": 0.03, "charge": -0.92, "hydrogen_bonds_accepted": 0}, {"atoms": "B6–O7", "group": "OH", "length_ang": 1.335, "bond_order": 1.07, "charge": -0.74, "hydrogen_bonds_accepted": 1, "angle_from_the_leaving_atom": 90}, {"atoms": "B6–F8", "group": "F", "length_ang": 1.34, "bond_order": 0.86, "charge": -0.44, "hydrogen_bonds_accepted": 0, "angle_from_the_leaving_atom": 85}, {"atoms": "B6–F9", "group": "F", "length_ang": 1.339, "bond_order": 0.86, "charge": -0.44, "hydrogen_bonds_accepted": 0, "angle_from_the_leaving_atom": 96}]}, {"point": "the products' complex", "molecules": "SiH₄O₄ + BH₂OF₃ + 3 H₂O", "free_energy_at_25_C_kJ_per_mol": {"ωB97M-V": -31.5, "PBE0-D3(BJ)": -29.0, "r²SCAN-D4": -34.3, "LC-ωPBE-D3(BJ)": -27.0, "ωB97M-V in C-PCM": -23.5}, "energy_without_thermal_terms_by_ωB97M-V_kJ_per_mol": -103.6, "centre": "B6", "centre's_charge": 1.11, "centre's_neighbours": [{"atoms": "B6–O5", "group": "OH(Si), which leaves", "length_ang": 6.085, "bond_order": 0, "charge": -0.91, "hydrogen_bonds_accepted": 0}, {"atoms": "B6–O7", "group": "OH₂", "length_ang": 1.494, "bond_order": 0.66, "charge": -0.64, "hydrogen_bonds_accepted": 0}, {"atoms": "B6–F8", "group": "F", "length_ang": 1.423, "bond_order": 0.7, "charge": -0.49, "hydrogen_bonds_accepted": 1}, {"atoms": "B6–F9", "group": "F", "length_ang": 1.392, "bond_order": 0.75, "charge": -0.51, "hydrogen_bonds_accepted": 0}, {"atoms": "B6–F10", "group": "F", "length_ang": 1.393, "bond_order": 0.75, "charge": -0.51, "hydrogen_bonds_accepted": 0}]}], "barrier": {"at_25_C_kJ_per_mol": {"ωB97M-V": 41.0, "PBE0-D3(BJ)": 43.1, "r²SCAN-D4": 45.2, "LC-ωPBE-D3(BJ)": 47.5, "ωB97M-V in C-PCM": 49.2}, "range_over_the_methods_kJ_per_mol": 8.2, "that_range_as_percent_of_ωB97M-V's_barrier": 20, "by_ωB97M-V_it_runs": "from intermediate 1 to held point 1", "its_parts_by_ωB97M-V_kJ_per_mol": {"energy_in_a_vacuum": -19.2, "the_continuum": 79.5, "zero_point_energy": -10.9, "thermal_enthalpy": 5.0, "minus_T_times_entropy": -13.5}, "the_same_rise_by_the_structures'_B3LYP-D4_kJ_per_mol": 48.3}, "rates": [{"celsius": 25, "barrier_by_ωB97M-V_kJ_per_mol": 41.0, "log10_of_the_rate_per_second_with_1_mol_per_L_of_etchant_with_its_parts_together": {"ωB97M-V": 5.6, "PBE0-D3(BJ)": 5.2, "r²SCAN-D4": 4.9, "LC-ωPBE-D3(BJ)": 4.5, "ωB97M-V in C-PCM": 4.2}}, {"celsius": 80, "barrier_by_ωB97M-V_kJ_per_mol": 49.8, "log10_of_the_rate_per_second_with_1_mol_per_L_of_etchant_with_its_parts_together": {"ωB97M-V": 5.5, "PBE0-D3(BJ)": 5.1, "r²SCAN-D4": 6.5, "LC-ωPBE-D3(BJ)": 4.5, "ωB97M-V in C-PCM": 3.9}}], "another_path": {"mechanism": "associative: the centre takes a new group, and the bond breaks afterwards", "points": ["the reactants' complex", {"point": "saddle 2", "what": "Between the two ends of its descents, B6–F9 forms, H18 moves from F10 to O12 and H24 moves from F9 to O13.", "unstable_mode_per_cm": "248i", "that_mode_mostly_changes": ["B6–F9"], "free_energy_at_25_C_kJ_per_mol": {"ωB97M-V": 39.8, "PBE0-D3(BJ)": 39.8, "r²SCAN-D4": 27.2, "LC-ωPBE-D3(BJ)": 43.0, "ωB97M-V in C-PCM": 56.7}, "energy_without_thermal_terms_by_ωB97M-V_kJ_per_mol": -29.9, "centre": "B6", "centre's_charge": 1.01, "centre's_neighbours": [{"atoms": "B6–O5", "group": "O(Si), which leaves", "length_ang": 1.387, "bond_order": 0.9, "charge": -0.89, "hydrogen_bonds_accepted": 0}, {"atoms": "B6–O7", "group": "OH", "length_ang": 1.368, "bond_order": 1.0, "charge": -0.77, "hydrogen_bonds_accepted": 0, "angle_from_the_leaving_atom": 122}, {"atoms": "B6–F8", "group": "F", "length_ang": 1.369, "bond_order": 0.8, "charge": -0.47, "hydrogen_bonds_accepted": 0, "angle_from_the_leaving_atom": 117}, {"atoms": "B6–F9", "group": "F", "length_ang": 2.03, "bond_order": 0.23, "charge": -0.59, "hydrogen_bonds_accepted": 2, "angle_from_the_leaving_atom": 98}], "other_changing_bonds": [{"atoms": "F9–H24", "length_ang": 1.321, "bond_order": 0.26}, {"atoms": "F10–H18", "length_ang": 1.196, "bond_order": 0.36}, {"atoms": "O12–H18", "length_ang": 1.157, "bond_order": 0.47}, {"atoms": "O13–H24", "length_ang": 1.079, "bond_order": 0.56}]}, {"point": "intermediate 2", "what": "an adduct", "molecules": "BSiH₄O₅F₂⁻ + HF + H₃O⁺ + 2 H₂O", "free_energy_at_25_C_kJ_per_mol": {"ωB97M-V": -10.4, "PBE0-D3(BJ)": -11.6, "r²SCAN-D4": -19.2, "LC-ωPBE-D3(BJ)": -10.4, "ωB97M-V in C-PCM": -0.4}, "energy_without_thermal_terms_by_ωB97M-V_kJ_per_mol": -81.8, "centre": "B6", "centre's_charge": 1.02, "centre's_neighbours": [{"atoms": "B6–O5", "group": "O(Si), which leaves", "length_ang": 1.431, "bond_order": 0.81, "charge": -0.91, "hydrogen_bonds_accepted": 0}, {"atoms": "B6–O7", "group": "OH", "length_ang": 1.509, "bond_order": 0.66, "charge": -0.68, "hydrogen_bonds_accepted": 2, "angle_from_the_leaving_atom": 108}, {"atoms": "B6–F8", "group": "F", "length_ang": 1.418, "bond_order": 0.72, "charge": -0.52, "hydrogen_bonds_accepted": 0, "angle_from_the_leaving_atom": 112}, {"atoms": "B6–F9", "group": "F", "length_ang": 1.41, "bond_order": 0.73, "charge": -0.51, "hydrogen_bonds_accepted": 0, "angle_from_the_leaving_atom": 111}]}, {"point": "saddle 3", "what": "Between the two ends of its descents, B6–O5 breaks, H17 moves from F10 to O5 and H22 moves from O12 to F10.", "unstable_mode_per_cm": "134i", "that_mode_mostly_changes": ["O5–B6"], "free_energy_at_25_C_kJ_per_mol": {"ωB97M-V": 29.4, "PBE0-D3(BJ)": 35.2, "r²SCAN-D4": 26.7, "LC-ωPBE-D3(BJ)": 39.3, "ωB97M-V in C-PCM": 31.5}, "energy_without_thermal_terms_by_ωB97M-V_kJ_per_mol": -39.3, "centre": "B6", "centre's_charge": 1.08, "centre's_neighbours": [{"atoms": "B6–O5", "group": "OH(Si), which leaves", "length_ang": 2.037, "bond_order": 0.25, "charge": -0.84, "hydrogen_bonds_accepted": 0}, {"atoms": "B6–O7", "group": "OH", "length_ang": 1.363, "bond_order": 0.99, "charge": -0.77, "hydrogen_bonds_accepted": 1, "angle_from_the_leaving_atom": 102}, {"atoms": "B6–F8", "group": "F", "length_ang": 1.356, "bond_order": 0.81, "charge": -0.46, "hydrogen_bonds_accepted": 0, "angle_from_the_leaving_atom": 97}, {"atoms": "B6–F9", "group": "F", "length_ang": 1.36, "bond_order": 0.81, "charge": -0.47, "hydrogen_bonds_accepted": 0, "angle_from_the_leaving_atom": 96}], "other_changing_bonds": [{"atoms": "F10–H22", "length_ang": 1.055, "bond_order": 0.5}, {"atoms": "O12–H22", "length_ang": 1.332, "bond_order": 0.32}]}, "the products' complex"], "barrier_at_25_C_kJ_per_mol": {"ωB97M-V": 39.8, "PBE0-D3(BJ)": 46.8, "r²SCAN-D4": 46.0, "LC-ωPBE-D3(BJ)": 49.7, "ωB97M-V in C-PCM": 56.7}}, "net_reaction": {"about": "That bond's reaction with the neutral reagent, between separate molecules in the continuum with no explicit water, each at 1 mol/L but for water, which is pure. Against eight measured equilibria, ωB97M-V's net reactions are 28 kJ/mol (109%) too favourable for the four in which HF replaces a borate's OH, and 6 (47%) off on average for the rest. Against the NBS tables (Wagman et al., J. Phys. Chem. Ref. Data 11, Suppl. 2, 1982), ωB97M-V in SMD hydrates a lone HF 14 kJ/mol (43%) too weakly, and a water 4 kJ/mol (16%) too strongly, which by itself makes the side with HF too high.", "smiles": "F + OB(F)O[Si](O)(O)O >> OB(F)F + O[Si](O)(O)O", "free_energy_at_25_C_kJ_per_mol": {"ωB97M-V": -17.8, "PBE0-D3(BJ)": -17.0, "r²SCAN-D4": -20.1, "LC-ωPBE-D3(BJ)": -16.6, "CCSD(T)": -16.7, "ωB97M-V in C-PCM": -11.1}, "energy_without_thermal_terms_by_ωB97M-V_kJ_per_mol": -8.6}, "starts_in_the_search": 9419, "doubts": ["Some of these results are doubtful; see the notes after them."], "series": ["B–OSi(OH)₃, with OH or F on the centre, in which what changes is the number of F groups on the centre", "B(OH)F–OSi(OH)₃ with each etchant"], "structures_ang": {"the separate cluster": ["O 2.214 0.221 0.915", "B 1.408 1.236 0.529", "F 1.891 2.487 0.670", "O 0.155 1.106 0.010", "Si -0.837 -0.156 -0.343", "O -2.262 -0.012 0.423", "O 0.053 -1.451 0.114", "O -1.266 -0.151 -1.909", "H 1.799 -0.653 0.785", "H -2.289 -0.008 1.391", "H -0.277 -2.356 0.008", "H -0.589 -0.264 -2.593"], "the reactants' complex": ["O -1.076 1.361 -2.937", "Si -0.729 0.440 -1.639", "O -1.431 -1.022 -1.757", "O -1.267 1.304 -0.359", "O 0.883 0.265 -1.446", "B 1.980 -0.509 -1.627", "O 2.936 -0.680 -0.691", "F 2.164 -1.130 -2.816", "F 0.082 -2.724 -0.342", "F 2.045 0.410 1.629", "O -2.251 -0.117 1.690", "O 0.760 2.334 1.129", "O 0.112 -1.527 1.720", "H -0.765 1.077 -3.810", "H -0.978 -1.762 -1.289", "H -1.715 0.807 0.377", "H 0.827 -0.852 1.719", "H 1.461 1.298 1.418", "H 2.706 -0.253 0.164", "H -2.464 0.396 2.487", "H -3.037 -0.660 1.516", "H -0.019 2.038 0.584", "H 0.394 2.731 1.937", "H 0.118 -2.203 0.573", "H -0.737 -1.023 1.770"], "saddle 1": ["O -0.357 -0.441 2.548", "Si 1.126 0.238 2.500", "O 2.300 -0.831 2.125", "O 1.610 0.805 3.948", "O 1.046 1.466 1.410", "B 0.504 1.676 0.175", "O 0.825 0.836 -0.877", "F 0.051 2.917 -0.127", "F -1.445 0.892 0.599", "F 1.653 -1.415 -0.561", "O -2.114 -0.464 -1.255", "O -0.709 0.904 -3.085", "O -0.819 -2.675 -0.879", "H -0.964 -0.045 1.870", "H 2.243 -1.244 1.243", "H 1.022 1.396 4.440", "H 0.334 0.977 -1.729", "H -1.839 0.151 -0.408", "H 1.318 -0.472 -0.730", "H -1.637 -1.357 -1.124", "H -1.094 1.740 -3.395", "H -1.689 -0.023 -2.043", "H -0.357 0.467 -3.877", "H 0.097 -2.377 -0.700", "H -1.105 -3.122 -0.067"], "intermediate 1": ["O -0.011 1.425 -1.930", "Si -1.019 0.153 -1.771", "O -1.821 -0.024 -3.186", "O -2.187 0.392 -0.627", "O -0.264 -1.175 -1.260", "B 1.063 -1.702 -1.218", "O 1.838 -1.143 -0.020", "F 1.821 -1.363 -2.354", "F 1.040 -3.094 -1.038", "F 1.879 1.393 -0.063", "O -1.279 0.328 1.942", "O 0.644 2.027 1.873", "O 0.637 -1.635 2.189", "H 0.724 1.507 -1.275", "H -1.317 0.007 -4.013", "H -1.717 0.333 1.054", "H 1.380 -1.373 0.872", "H 1.223 1.759 0.983", "H 1.928 -0.135 -0.042", "H -0.163 1.395 1.933", "H -1.978 0.465 2.601", "H 0.302 2.931 1.762", "H -2.848 1.086 -0.777", "H 0.265 -2.531 2.204", "H -0.139 -1.026 2.160"], "held point 1": ["O -2.549 -0.317 -1.764", "Si -1.343 -1.163 -1.071", "O -1.694 -2.757 -1.143", "O 0.077 -0.967 -1.889", "O -1.079 -0.737 0.477", "B 1.513 -1.269 2.087", "O 2.118 -0.261 1.455", "F 1.429 -2.510 1.588", "F 0.972 -1.081 3.298", "F -1.128 1.906 1.132", "O 1.161 2.273 1.621", "O 2.658 -0.668 -1.026", "O -2.384 2.331 -1.295", "H -2.529 0.673 -1.655", "H -2.523 -3.071 -0.749", "H -0.102 2.100 1.368", "H 2.398 -0.452 0.493", "H -1.806 2.789 -1.925", "H 1.284 2.628 2.517", "H 3.137 -1.494 -1.194", "H 1.582 1.375 1.618", "H 1.746 -0.817 -1.376", "H 0.065 -1.059 -2.854", "H -1.893 2.341 -0.447", "H -1.108 0.209 0.734"], "the products' complex": ["O 0.186 -0.019 1.794", "Si -1.365 0.449 1.557", "O -1.519 1.604 0.428", "O -2.288 -0.810 1.022", "O -1.846 0.977 3.024", "B 1.608 -1.583 -1.282", "O 0.577 -0.672 -1.865", "F 1.298 -1.851 0.080", "F 2.845 -0.950 -1.369", "F 1.584 -2.779 -1.998", "O -1.827 -1.464 -1.618", "O 2.198 1.850 1.083", "O 0.695 1.789 -1.125", "H 0.557 -0.710 1.206", "H -0.772 1.760 -0.202", "H -2.077 -1.311 -0.676", "H -0.402 -0.995 -1.770", "H 0.873 2.462 -1.801", "H 0.644 0.311 -1.591", "H -1.880 -2.424 -1.748", "H 1.594 1.202 1.505", "H 3.058 1.404 1.039", "H -2.421 -1.576 1.603", "H -2.695 1.437 3.109", "H 1.376 1.901 -0.404"], "saddle 2": ["O -0.856 1.826 -2.734", "Si -0.713 0.701 -1.563", "O -1.751 -0.542 -1.771", "O -0.992 1.439 -0.116", "O 0.817 0.169 -1.619", "B 1.527 -1.023 -1.625", "O 2.557 -1.247 -0.754", "F 1.607 -1.695 -2.814", "F 0.086 -2.217 -0.837", "F 2.045 -0.064 1.658", "O -2.106 -0.145 1.775", "O 1.105 2.069 1.343", "O 0.049 -1.674 1.500", "H -1.565 2.483 -2.675", "H -1.339 -1.391 -1.487", "H -1.483 0.915 0.570", "H 0.830 -1.053 1.635", "H 1.600 1.034 1.497", "H 2.471 -0.742 0.082", "H -2.242 0.248 2.654", "H -2.945 -0.581 1.551", "H 1.717 2.655 0.866", "H 0.304 1.924 0.748", "H 0.058 -1.954 0.457", "H -0.782 -1.134 1.658"], "intermediate 2": ["O -0.292 1.119 -2.129", "Si -1.263 -0.080 -1.592", "O -2.221 -0.537 -2.834", "O -2.298 0.427 -0.403", "O -0.446 -1.271 -0.886", "B 0.863 -1.846 -0.950", "O 1.746 -1.101 0.020", "F 1.430 -1.753 -2.246", "F 0.838 -3.201 -0.560", "F 1.854 1.220 -0.410", "O -1.221 0.838 1.974", "O 0.459 2.663 1.404", "O 0.352 -1.105 2.456", "H 0.511 1.310 -1.599", "H -1.820 -0.710 -3.699", "H -1.693 0.666 1.103", "H 1.841 0.151 -0.197", "H 1.016 2.926 2.153", "H 2.637 -1.483 0.082", "H -0.635 0.009 2.182", "H -0.556 1.611 1.791", "H 1.059 2.199 0.776", "H -2.972 1.089 -0.623", "H -0.088 -1.965 2.548", "H 0.898 -1.176 1.639"], "saddle 3": ["O 1.160 -1.031 -2.708", "Si -0.247 -0.725 -1.944", "O -0.506 -1.647 -0.622", "O -1.507 -1.067 -2.912", "O -0.193 0.880 -1.519", "B 1.474 1.660 -0.646", "O 2.293 0.572 -0.586", "F 1.739 2.592 -1.594", "F 0.849 2.127 0.468", "F -2.378 1.629 -0.197", "O 1.371 -1.197 1.252", "O -2.223 -0.298 1.199", "O -0.241 0.148 3.022", "H 1.947 -0.643 -2.282", "H 0.199 -1.620 0.080", "H 0.876 -0.757 1.985", "H -0.999 1.263 -1.088", "H -1.559 -0.114 1.913", "H 2.099 -0.033 0.173", "H 1.918 -1.886 1.660", "H -0.382 -0.179 3.925", "H -2.341 0.801 0.456", "H -1.588 -0.617 -3.766", "H 0.007 1.082 3.124", "H -1.771 -0.939 0.606"]}, "notes_on_the_results": {"doubts": ["The highest point of the climb is held point 1, and no saddle, so the barrier is only a rough one."]}, "run_times": ["search by a learned potential (OrbMol-v2) plus a model of solvation (25 atoms): 732 s on 32 vCPUs (Intel Xeon).", "convergence of saddles, with the descents to their ends, by B3LYP-D4 in C-PCM water, in PySCF, 7 runs (25 atoms): 301 to 5,425 s each on 8 vCPUs (AMD EPYC, Intel Xeon).", "relaxation of the lowest candidates by B3LYP-D4 in C-PCM water, in PySCF, 6 runs (25 atoms): 178 to 563 s each on 8 vCPUs (AMD EPYC).", "vibrations by B3LYP-D4 in C-PCM water, in PySCF, 10 runs (25 atoms): 592 to 1,483 s each on 16 vCPUs (AMD EPYC, Intel Xeon).", "def2-TZVPD single points in PySCF, in four functionals in SMD water, and in ωB97M-V also in C-PCM and a vacuum, 16 runs (2 to 25 atoms): 11 to 1,404 s each on 4 vCPUs (AMD EPYC, Intel Xeon).", "search by a learned potential (OrbMol-v2) plus a model of solvation, 4 runs (12 to 25 atoms): 67 to 1,367 s each on 16 vCPUs (AMD EPYC).", "relaxed scan of a bond by B3LYP-D4 in C-PCM water, in PySCF (25 atoms): 778 s on 8 vCPUs (Intel Xeon).", "relaxation of the lowest candidates by B3LYP-D4 in C-PCM water, in PySCF, 6 runs (2 to 13 atoms): 12 to 188 s each on 4 vCPUs (AMD EPYC).", "vibrations by B3LYP-D4 in C-PCM water, in PySCF, 6 runs (2 to 13 atoms): 7 to 260 s each on 4 vCPUs (AMD EPYC).", "search by a learned potential (OrbMol-v2) plus a model of solvation, 3 runs (2 to 9 atoms): 11 to 208 s each on 4 vCPUs (AMD EPYC)."]}